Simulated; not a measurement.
{"formula": "CaGe2NbO7", "space_group": "C2", "property": "magnetic ordering temperature, exchange couplings and magnons", "method": {"name": "r²SCAN fit to collinear orders' energies, with a classical Monte Carlo", "program": "The DFT code and UppASD 6.0.2", "known_error": "On insulators in our tests, it came within a quarter of the measured ordering temperature for 8 of 17, and was mostly too high."}, "notes": ["The couplings are from the energies of collinear orders, with the relaxed crystal held. 10 runs were made, in cells of up to 22 atoms. The k-meshes have 72 to 75 points.", "They are fitted to E = −Σ J e·e over pairs of unit vectors, so a positive J favours parallel spins. There are 5 couplings, out to 7.7 Å, which take in those of longer bonds. They have as many terms as there are energies, so nothing tests the fit.", "The Curie–Weiss temperature is much rougher than an ordering temperature, and can have the wrong sign where couplings compete.", "A coupling's neighbours are the number of such pairs that an atom of its first site has, on average.", "With the same couplings, quantum spins S would have mean-field and Curie–Weiss temperatures (S + 1)/S times as large as these classical ones.", "The remaining notes are on the crystal's structure and ground state.", "r²SCAN can choose the wrong magnetic order, or give one to a crystal that really has none."], "caution": "The crystal's structure or ground state is in some doubt; see the notes after the results.", "structure": {"cell": {"a": 6.924, "b": 8.741, "c": 4.84, "beta": 100.25}, "sites": [["Ca", "2a", 0, 0, 0], ["Ge", "4c", 0.2214, 0.2833, 0.4213], ["Nb", "2a", 0, 0.6082, 0], ["O", "2b", 0, 0.2068, 0.5], ["O", "4c", 0.1113, 0.7926, 0.2665], ["O", "4c", 0.1919, 0.4535, 0.2333], ["O", "4c", 0.2234, 0.6332, 0.7972]], "relaxed_in": "r²SCAN", "starting_structure": "a calculated one from the Alexandria database"}, "values": {"curie_temperature_K": 16, "mean_field_temperature_K": 21, "curie_weiss_temperature_K": 21, "model_keeps_the_order": true, "magnon_bandwidth_meV": 17, "spin_wave_stiffness_meV_Å2": 54, "exchange_stiffness_pJ_per_m": 0.15, "mean_spins_with_what_they_induce_μB": {"Nb": 1.0}, "chief_couplings": [{"pair": "Nb–Nb", "distance_Å": 4.84, "neighbours": 2, "J_meV": 1.13}, {"pair": "Nb–Nb", "distance_Å": 5.58, "neighbours": 4, "J_meV": 0.48}, {"pair": "Nb–Nb", "distance_Å": 6.92, "neighbours": 2, "J_meV": 0.07}, {"pair": "Nb–Nb", "distance_Å": 6.97, "neighbours": 4, "J_meV": 0.36}, {"pair": "Nb–Nb", "distance_Å": 7.71, "neighbours": 2, "J_meV": -0.13}]}, "ground_state": {"method": "r²SCAN", "program": "dft", "energy_above_hull_meV_per_atom": 105, "magnetic_order": "ferromagnetic"}, "notes_on_the_results": {"notes": ["All of one atom's couplings add up to: Nb +5.50 meV.", "In the model this order is stable against every small turn, so no spiral, canting or other order lies lower.", "The magnons are from linear spin-wave theory without anisotropy. Their stiffness is the geometric mean of three principal values that run from 31 to 78 meV Å².", "The remaining notes are on the crystal's structure and ground state.", "Without a U, the gap in r²SCAN of a compound with moments on an open d shell can be several times too narrow."]}, "run_times": {"this_property": ["r²SCAN single point, 10 runs (22 atoms, spin-polarised): from 13 s to 22 s (both of those: 72 k-points) on 16 vCPUs (AMD EPYC), summing to 2.9 min.", "UppASD, classical Heisenberg Monte Carlo temperature scan with the model's ground state and spin waves (1 spin and 7 couplings per cell, supercells of some thousands of spins): 18 s on 16 vCPUs (AMD EPYC).", "Together these used 52 vCPU-minutes."]}}